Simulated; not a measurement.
{"formula": "Na3Cr2SbTe6", "space_group": "C2/m", "property": "band gap", "method": {"name": "HSE06, without phonons or spin–orbit coupling, but for the values that name the coupling", "program": "dft", "known_error": "In our tests on 44 magnetic insulators of 3d metals, HSE06 missed the measured gap, mostly an edge of absorption, by 0.7 eV on average, and was usually too wide."}, "notes": ["The least direct gap is taken within one spin.", "HSE06's band edges were sought on its k-mesh, at points where the ground state's bands lie at or near their edges, and where its own levels pointed to a narrower gap. So a place that symmetry doesn't fix is usually taken from those bands, and is only rough.", "HSE06 can open a false gap in a magnetic chalcogenide, pnictide or intermetallic compound of V, Cr, Fe, Co or Ni that is really a metal, or make a real gap far too wide: in one of our tests three times the measured one.", "That is with the moments along c, and is only an estimate, since a magnet's band edges may be other states in the two methods.", "Coordinates of k are in the reciprocal axes of the conventional cell.", "The remaining notes are on the crystal's structure and ground state.", "r²SCAN+rVV10 can choose the wrong magnetic order, or give one to a crystal that really has none."], "caution": "The crystal's structure or ground state is in some doubt; see the notes after the results.", "values": {"band_gap_eV": 0.6, "gap_type": "indirect, but nearly direct", "valence_top_at": "near k = (0, 0.22, 0.5)", "conduction_bottom_at": "zone-boundary point k = (0, 0, 0.5)", "least_direct_gap_eV": 0.62, "least_direct_gap_at": "zone-boundary point k = (0, 0, 0.5)", "band_gap_with_spin_orbit_eV": 0.57}, "structure": {"cell": {"a": 7.19, "b": 12.459, "c": 7.779, "beta": 108.06}, "sites": [["Na", "2a", 0, 0, 0], ["Na", "4g", 0, 0.3438, 0], ["Cr", "4h", 0, 0.1675, 0.5], ["Sb", "2d", 0, 0.5, 0.5], ["Te", "4i", 0.2124, 0, 0.7108], ["Te", "8j", 0.2494, 0.1792, 0.2869]], "relaxed_in": "r²SCAN+rVV10", "starting_structure": "a calculated one from the Alexandria database"}, "ground_state": {"method": "r²SCAN+rVV10", "program": "dft", "energy_above_hull_meV_per_atom": 26, "band_gap_eV": 0.3, "band_gap_with_spin_orbit_eV": 0.27, "magnetic_order": "ferromagnetic"}, "notes_on_the_results": {"notes": ["At their nearest, the two edges' k-points lie 0.11 Å⁻¹ apart.", "Both edges belong to the majority spin.", "The gap with spin–orbit coupling is HSE06's, less the 0.03 eV that the coupling takes from the gap in r²SCAN+rVV10 on this structure.", "The coupling changes the ground state's gap by at most a third, and on average narrows its direct gaps by under a third of the least one, so the bands are taken not to be inverted by it.", "The remaining notes are on the crystal's structure and ground state.", "Calculated moments can open a gap as narrow as this crystal's in one that is really a metal, as r²SCAN's do in TaSe₂, though a real gap may also be wider."]}, "run_times": {"this_property": ["HSE06 single point with band energies, 3 runs (12 atoms, 3×3×3 k-mesh, spin-polarised): from 25 s to 79 s (both of those: bands at 7 k-points) on 16 vCPUs, summing to 2.7 min.", "PBEsol+U single point, 6 runs (12 atoms, 8 k-points, spin-polarised): 8 to 17 s each on 4 vCPUs (Intel Xeon), summing to 70 s.", "PBEsol+U search for the lowest filling of the orbitals (12 atoms, 8 k-points, spin-polarised, light settings): 82 s on 4 vCPUs (Intel Xeon).", "Together these used 54 vCPU-minutes."]}}